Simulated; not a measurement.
{"formula": "TiMnPt2Ga2", "space_group": "P-3m1", "property": "magnetic moments under pressure", "method": {"name": "r²SCAN, from cells of slightly less and more volume with the shape and atoms relaxed, at 0 K", "program": "dft", "known_error": "In our tests of r²SCAN on three strongly magnetic metals, the net moment's fall with pressure was within 12% of the measured one in two of them, but three times too small in YFe₂, and in 29 crystals whose d ln m/d ln V was 1 or more, another meta-GGA found no magnetic order in half, and typically differed by a factor of two in the rest."}, "notes": ["The values leave out spin–orbit coupling.", "The remaining notes are on the crystal's structure and ground state.", "r²SCAN can give a metal moments that are too large, or that the real one lacks, and can choose the wrong order."], "structure": {"cell": {"a": 4.36, "c": 5.502}, "sites": [["Ti", "1a", 0, 0, 0], ["Mn", "1b", 0, 0, 0.5], ["Pt", "2d", "1/3", "2/3", 0.2542], ["Ga", "2d", "1/3", "2/3", 0.7467]], "relaxed_in": "r²SCAN", "starting_structure": "a calculated one from the Open Quantum Materials Database"}, "values": {"log_moment_slope_with_log_volume": 0.77, "hydrostatic_bulk_modulus_GPa": 153}, "ground_state": {"method": "r²SCAN", "program": "dft", "energy_above_hull_meV_per_atom": 18, "magnetic_order": "ferrimagnetic"}, "notes_on_the_results": {"notes": ["With 2% less and more volume (steps of 0.02 in ln V), and the shape and atoms relaxed, in the same magnetic order, the pressure changes by +3.21 and −2.90 GPa, which is a bulk modulus of 153 GPa. Each 1% of volume changes a by 0.24% and c by 0.52%.", "The integral of the spin density's size, which is 0.92 μB per atom, changes by −1.58% when squeezed and by +1.52% when stretched, so d ln m/d ln V is 0.77. The net moment changes by −0.026 and +0.024 μB per formula unit."]}, "run_times": {"this_property": ["r²SCAN relaxation in a fixed cell, 5 runs (6 atoms, 972 k-points, spin-polarised): from 8 s (1 step) to 17 s (4 steps) on 16 vCPUs (AMD EPYC), summing to 65 s."]}}